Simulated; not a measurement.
{"step": "Mo(PF3)2* → Mo(PF3)* + PF3*", "face": "tetragonal MoSi₂(110)", "about": "Part of a network of reactions for the thermal atomic layer deposition of MoSi2 on itself. The slab was cut from the crystal at rev-vdW-DF2's lattice (a = 3.215, c = 7.867 Å), and is 6.8 Å thick, with its lowest 50% of atoms held and Mo and Si outermost. In rev-vdW-DF2 its surface energy is 8% above that of the lowest face that was tried, (112), at chemical potentials midway between those of the film's equilibria with its two neighbouring solids. In rev-vdW-DF2's tests of this slab with Cl, CO and an adatom, a finer k-mesh than the energies' moved an energy of adsorption by up to 0.005 eV (0.2%), a wider cell (where the site was the same) by 0.007 eV (0.3%), and more held layers by 0.04 eV (2.1%), where the percentages are of those energies' mean size. The film is taken to be this form of the crystal, though it may grow in another, or be amorphous.", "method": "Plane-wave PAW DFT in our DFT code. rev-vdW-DF2 made the structures and vibrations, from starts that learned potentials proposed, and r²SCAN+rVV10, optB88-vdW and RPBE are single points on those structures. optB88-vdW is close kin to rev-vdW-DF2, so their agreement shows little, and RPBE has no dispersion, so it binds large fragments too weakly. A star marks what is adsorbed. Each fragment is alone in its cell on a clean face, where a film that grows is crowded and rough. Energies are electronic, with no zero-point energy unless they say so. The slab is Mo28Si56, with its lowest 42 atoms held, in a cell of 1.25 nm² by 25 Å, with a dipole correction. Its k-mesh is 2×2 shifted for structures and 3×3 for energies, which are extrapolated from a Gaussian smearing of 0.2 eV. Each energy had a search for lower electronic states. rev-vdW-DF2's also tested for a magnet, and the other methods have spin only where it found one. Wavenumbers are with the slab held still, so by the reduced mass the stretch of a bond to one of its atoms is too low, by up to about half where that atom is much the lighter. Reactants and products are each at their lowest found, and apart, from runs that aren't among those timed here. Atoms count as bonded within 1.22 times the sum of their covalent radii plus 0.1 Å, and hollows of different stacking aren't told apart.", "search": "The learned potential PET-MAD began 18 scans and 40 guesses with the bonds half made, and refined the lowest, which it also tried at 24 other places. Another learned potential climbed from 32 copies of the lowest tops. DFT tried 2 of the lowest paths, and a lower one may exist. Moves between sites and conformers are taken to be faster than the step. One calculator jumped between all these structures, which is the likely cause of any warning on its trajectory's energy.", "known_errors": ["Against 15 barriers of small molecules on Ru, Rh, Ir and NiAl, derived from measurements (three are those of functionals that match molecular beams, one of them RPBE), the mean absolute error was 0.41 eV (46% of the mean size) in rev-vdW-DF2, 0.50 (55%) in r²SCAN+rVV10, 0.35 (39%) in optB88-vdW and 0.16 (18%) in RPBE. On average rev-vdW-DF2 put the 7 from the gas 0.56 eV (77%) too low, the 5 splittings on the surface 0.29 eV (31%) too low and the 3 recombinations 0.28 eV (22%) too high. In rev-vdW-DF2, 29 differences between them of over 0.2 eV (0.87 on average) were 58% off, and 86% had the right sign. So rev-vdW-DF2 missed our pass mark (0.2 eV and 25%, with differences under 50% off and 85% right in sign). RPBE met it. Trends between faces are barely tested. No measured case had a halogen, a precursor or a large ligand, or was on Mo or a silicide.", "In all 26 whole reactions that were checked against tabulated enthalpies (of metal halides, carbonyls and RuO₄), all four methods put the way from the gaseous precursor to the film too far uphill, by a mean 1.6 to 1.9 eV a molecule (47% to 57% of the mean size). Their spread doesn't show this error, and how it's shared among the steps is unknown.", "A random 162 steps were searched again on PET-MAD alone, about three times as hard and from another seed. In rev-vdW-DF2 its top was over 0.1 eV lower (about 14% of a typical barrier) in 24, and that much higher in 11. Only 10 of the lower ones were converged saddles that lead to the products, and those were at most 0.5 eV lower.", "As a test of the program alone, VASP made r²SCAN+rVV10 single points on the same structures for 1099 steps of smaller fragments without spin. Its barriers differed from our DFT code's by a mean 0.004 eV (0.6% of their mean size), and by at most 0.03."], "outcome": "In DFT a rough band between a minimum of the reactants and one of the products showed no saddle above both, so the top is the highest minimum on it.", "top_above_the_reactants_eV": {"rev-vdW-DF2": 0.13, "r²SCAN+rVV10": 0.15, "optB88-vdW": 0.17, "RPBE": 0.08, "range": "0.09 eV, 68% of their mean size (0.04 eV without RPBE)"}, "reaction_energy_eV": {"rev-vdW-DF2": -0.29, "r²SCAN+rVV10": -0.28, "optB88-vdW": -0.21, "RPBE": -0.21, "range": "0.08 eV, 32% of their mean size (0.08 eV without RPBE)", "signs": "agree"}, "rates": {"about": "By transition-state theory, at kT/h over the highest in free energy of the top and the two sides, with no tunnelling, diffusion or count of equivalent paths. Where two fragments meet, a constant is per site, and is to be multiplied by both coverages. The adsorbate's atoms vibrate harmonically on a rigid slab, with imaginary modes and those under 50 cm⁻¹ raised to that, which understates the entropy of what is loosely bound.", "°C": [200, 300, 400], "forward": {"rev-vdW-DF2_zero_point_change_to_the_top_eV": 0.0, "rev-vdW-DF2_prefactor_over_the_top_at_300_°C_per_s": "2.5e+13", "log10_rate_constant_per_s": {"rev-vdW-DF2": [11.9, 12.2, 12.4], "r²SCAN+rVV10": [11.7, 12.0, 12.3], "optB88-vdW": [11.5, 11.9, 12.2], "RPBE": [12.4, 12.7, 12.8], "range": [0.9, 0.8, 0.6], "range_without_RPBE": [0.4, 0.3, 0.2]}}, "backward": {"rev-vdW-DF2_zero_point_change_to_the_top_eV": 0.01, "rev-vdW-DF2_prefactor_over_the_top_at_300_°C_per_s": "2.0e+13", "log10_rate_constant_per_s": {"rev-vdW-DF2": [8.6, 9.5, 10.1], "r²SCAN+rVV10": [8.6, 9.5, 10.1], "optB88-vdW": [9.2, 9.9, 10.5], "RPBE": [10.0, 10.7, 11.1], "range": [1.4, 1.2, 1.0], "range_without_RPBE": [0.6, 0.4, 0.4]}}}, "in_rev-vdW-DF2": {"apart": {"Mo(PF3)2*": "Mo to 2 Mo and 2 Si; P to 1 Mo", "Mo(PF3)*": "Mo to 2 Mo and 2 Si; P to 1 Mo", "PF3*": "P to 1 Mo"}, "along_the_path": {"before": {"eV_against_the_top_on_the_structures_mesh": -0.13, "parting_Mo1–F4_Å": 2.48, "bonded": "Mo to 2 Mo and 2 Si; P to 1 Mo"}, "top": {"eV_against_the_top_on_the_structures_mesh": 0.0, "parting_Mo1–F4_Å": 3.79, "bonded": "Mo to 2 Mo and 2 Si; P to 1 Mo"}, "after": {"eV_against_the_top_on_the_structures_mesh": 0.0, "parting_Mo1–F4_Å": 3.79, "bonded": "Mo to 2 Mo and 2 Si; P to 1 Mo"}}, "at_the_top": {"bonds_to_the_slab_Å": {"Mo1–Si(s)": [2.37, 2.37], "Mo1–Mo(s)": [2.44, 3.36], "P3–Mo(s)": [2.34]}, "own_bonds_Å": {"F2–P3": 1.6, "P3–F4": 1.6, "P3–F5": 1.59, "Mo1–P7": 2.4, "F6–P7": 1.6, "P7–F8": 1.58, "P7–F9": 1.58}, "bader_charge_e": -0.41, "bader_charges_e": {"Mo1": 0.1, "F2": -0.81, "P3": 2.15, "F4": -0.81, "F5": -0.8, "F6": -0.79, "P7": 2.17, "F8": -0.81, "F9": -0.81}, "work_function_eV": {"clean": 4.45, "with_it": 4.9}, "d_band_centre_of_the_bonded_atoms_when_clean_eV": -0.11, "largest_move_of_a_slab_atom_Å": 0.29, "wavenumbers_cm-1": "5i 27 39 44 46 51 97 138 143 186 188 194 200 217 247 333 344 347 351 466 479 752 764 777 788 798 812", "structure_Å": "Mo1 0.00 0.00 1.76; F2 0.52 3.39 3.09; P3 -0.76 3.91 2.28; F4 -1.82 3.04 3.09; F5 -0.96 5.25 3.11; F6 -1.62 -0.32 4.79; P7 -1.82 -0.58 3.22; F8 -3.25 0.09 3.12; F9 -2.28 -2.09 3.35; Si(s) 0.18 1.60 0.03; Si(s) 1.16 -1.32 0.18; Mo(s) -1.53 -0.63 -0.03; Mo(s) 2.69 0.87 -0.07; Mo(s) -0.74 3.91 -0.07"}}, "notes_on_the_results": {"doubts": ["Mo(PF3)2* has a ligand that touches its Mo only by another atom than the usual P, which is 3.63 Å away.", "Mo(PF3)* has a ligand that touches its Mo only by another atom than the usual P, which is 3.73 Å away."]}, "run_times": ["a search for a fragment's poses with the learned potential PET-MAD (93 atoms): 1,720 s on 16 vCPUs (Intel Xeon).", "a search for a step's saddles with the learned potential PET-MAD (93 atoms): 2,215 s on 16 vCPUs (Intel Xeon).", "rev-vdW-DF2 search for a saddle and its ends in our DFT code, with the learned potential PET-MAD choosing the steps, 2 runs (93 atoms): 965 to 1,419 s each on 16 vCPUs (AMD EPYC, Intel Xeon).", "rev-vdW-DF2 relaxation of a slab in our DFT code (84 atoms): 23 s on 16 vCPUs (AMD EPYC).", "rev-vdW-DF2 single point on a slab in our DFT code, with a search for lower electronic states, 3 runs (84 to 93 atoms): 23 to 313 s each on 16 vCPUs (AMD EPYC).", "r²SCAN+rVV10 single point on a slab in our DFT code, with a search for lower electronic states, 2 runs (84 to 93 atoms): 89 to 310 s each on 16 vCPUs (AMD EPYC, Intel Xeon).", "optB88-vdW single point on a slab in our DFT code, with a search for lower electronic states, 2 runs (84 to 93 atoms): 34 to 160 s each on 16 vCPUs (AMD EPYC, Intel Xeon).", "RPBE single point on a slab in our DFT code, with a search for lower electronic states, 2 runs (84 to 93 atoms): 37 to 115 s each on 16 vCPUs (AMD EPYC, Intel Xeon).", "searches for saddles and their ends with a learned potential, and not DFT (93 atoms): 11 s on one shared H100.", "rev-vdW-DF2 force constants of an adsorbate by finite differences in our DFT code, 2 runs (93 atoms): 331 to 343 s each on 16 vCPUs (AMD EPYC)."]}